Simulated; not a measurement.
{"material": "amorphous SiO₂/largely crystalline HfO₂ with an oxide layer of 75% Sr and 25% Ca", "family": "dipole layers between amorphous silica and largely crystalline hafnia", "design": {"dopant": "Sr", "codopant": "Ca", "share": 25}, "added_cations_1e14_per_cm2": {"Ca": 1.81, "Sr": 5.44}, "method": "Learned potentials made this structure. NEP89 quenched the two films, and PET-MAD relaxed them, and then, with every mass set to 25 u, melted the middle of the stack at 5000 K, held it at 3200 K for 4.5 ps, cooled it to 1400 K in 9 ps and then to 100 K, and relaxed it. r²SCAN at 500 eV (PAW, Γ point, dipole correction) then relaxed it for up to 12 steps, towards 0.12 eV/Å. Atoms tagged 0 stayed where the potentials put them, and those tagged 2 moved as one body. The undoped stacks' and crystalline oxides' values were calculated beforehand in the DFT code, with the same PAW files. A threshold shift is the vacuum step of a blank, which is the same stack with a layer of HfO₂, less this stack's.", "check_against_measurements": "This method missed its check: for six elements, differences between mean shifts were 0.32 V off, where 0.25 was allowed and predicting no change gives 0.44. That supports a large change's direction, and not its size. The other quantities are unchecked. No measured shift was compared for Ca. Measured with Sr alone, in other stacks: the most negative of five caps of unknown dose (Kirsch et al., Applied Physics Letters, 2008), whose shifts were 0.25 to 0.6 V in size (Sivasubramani et al., VLSI Symposium 2007).", "limits": "There is no silicon channel, gate metal or fixed charge, and the layer was put at the interface by hand. The potentials have no explicit long-range electrostatics. PET-MAD's energies favour large dipoles more than r²SCAN's do, so it probably exaggerates differences between layers. The slab's free faces can set its gap. The melt's height is fixed by an assumed volume for each oxide, which the added thickness mostly repeats.", "note": "This is one small glass. Its step scatters from glass to glass by 0.6 to 1.2 V, depending on the layer, so only the mean of many is a prediction. A state's shares are as the DFT code divides it among the atoms, and another division would give other shares.", "zero_of_the_shifts": "The blank only adds HfO₂ to HfO₂, which should shift nothing, yet its vacuum step lies 0.26 ± 0.05 V from that of the stack with no layer, for an unknown cause. So the zero of these shifts is unsure by about that much, and those from the blank were mostly more negative than the measured ones.", "threshold_shift_of_all_cells_V": {"mean": -1.085, "standard_error": 0.088, "cells": 127, "mean_from_the_stack_with_no_layer": -0.816}, "r2SCAN": {"vacuum_step_hafnia_less_silica_eV": 0.769, "slab_gap_eV": 2.563, "highest_filled_state_shares": {"O": 0.93, "Si": 0.0, "Hf": 0.02, "Sr": 0.03, "Ca": 0.02}, "lowest_empty_state_shares": {"O": 0.7, "Si": 0.25, "Hf": 0.0, "Sr": 0.04, "Ca": 0.01}, "threshold_shift_V": -2.138, "largest_force_left_eV_per_angstrom": 0.073, "dopants": {"Ca": {"effective_coordination_number": 3.72, "oxygen_bond_angstrom": 2.236, "share_of_its_oxygens_on_Si": 0.56, "share_of_its_oxygens_on_Hf": 0.67}, "Sr": {"effective_coordination_number": 5.8, "oxygen_bond_angstrom": 2.574, "share_of_its_oxygens_on_Si": 0.41, "share_of_its_oxygens_on_Hf": 0.79}}, "Si_O_Si_bridges": 42, "oxygens_on_one_Si": 12, "O_O_bonds": 0}, "structure_from_the_learned_potentials": {"cell_angstrom": [10.5, 10.5, 29.0], "elements": "O O Si O O O O Si Si O O Si O O O Si O O Si Si Si O O Si O O O Si O O Si Si O O O O O Si Si O O O Si Si O O Si O O Si O O O O O O O O O Si O Si Si O O O O Si Si O O Si Hf O O O Hf Hf O O O Hf O Hf O Hf Hf O O Hf Hf O O O O Hf O O O O Hf Hf O Hf Hf O O O O O O O O O Hf Hf Hf Hf O O O O O Hf O O Hf O O O O Hf O O O Hf Hf O O O Hf O O O Sr O O Ca Ca Sr Sr O Sr Sr O O O O O Sr", "tags": "1000101110101100011011011111001100111011010100010001010111100101000010001122121211112122222221222112121221121122111212221221111111121222112212211111111111111111", "positions_angstrom": [[9.825, 2.773, 10.6], [0.514, 7.755, 8.05], [7.578, 5.099, 6.089], [5.448, 2.96, 7.443], [9.947, 0.13, 11.226], [6.96, 9.418, 5.872], [1.259, 6.562, 11.827], [9.612, 3.5, 12.08], [2.631, 0.55, 9.489], [1.35, 4.02, 5.504], [10.261, 5.974, 15.879], [0.034, 3.964, 6.489], [1.273, 1.38, 9.714], [4.499, 9.063, 12.778], [3.249, 5.728, 5.735], [6.077, 6.374, 8.342], [7.47, 6.648, 5.515], [9.947, 6.285, 9.846], [10.193, 1.278, 10.072], [3.808, 7.034, 6.499], [6.651, 2.429, 12.059], [6.615, 1.463, 10.711], [5.039, 7.69, 5.67], [8.789, 9.515, 11.584], [3.775, 5.642, 11.474], [7.858, 9.806, 12.854], [9.37, 7.939, 11.79], [5.046, 4.846, 10.752], [6.71, 7.757, 7.776], [0.316, 5.029, 7.68], [6.58, 0.046, 9.826], [4.053, 9.346, 11.295], [4.504, 6.445, 7.873], [2.979, 3.756, 7.576], [8.126, 2.959, 12.481], [3.061, 0.144, 11.026], [0.188, 3.094, 13.157], [4.164, 3.02, 8.4], [10.125, 6.519, 11.437], [0.692, 1.472, 15.869], [4.05, 3.232, 5.252], [2.027, 6.057, 9.404], [5.555, 2.891, 5.837], [0.392, 10.42, 15.436], [9.461, 0.794, 8.683], [3.743, 1.508, 8.808], [9.966, 0.881, 7.153], [7.813, 9.557, 10.263], [0.534, 10.145, 6.841], [2.902, 4.169, 5.984], [2.411, 9.718, 8.58], [5.982, 5.984, 9.975], [6.595, 4.036, 5.324], [9.462, 5.18, 12.066], [0.008, 2.388, 6.877], [7.362, 7.22, 14.862], [6.486, 5.216, 16.424], [5.274, 9.654, 10.231], [3.224, 8.056, 10.694], [0.559, 6.25, 8.691], [9.084, 4.483, 5.923], [6.06, 6.585, 15.615], [1.488, 8.949, 7.494], [4.385, 3.852, 9.723], [8.576, 0.774, 6.343], [6.12, 1.372, 5.662], [6.996, 5.216, 7.624], [7.029, 0.372, 6.598], [2.575, 6.608, 10.819], [2.605, 8.134, 6.608], [6.599, 0.377, 8.222], [6.583, 7.89, 6.151], [4.207, 3.866, 19.478], [2.865, 9.14, 20.129], [6.52, 5.489, 23.74], [1.602, 0.241, 21.934], [7.388, 1.943, 18.102], [2.712, 8.988, 22.216], [8.334, 1.837, 19.951], [9.378, 3.739, 21.736], [8.117, 5.573, 20.077], [1.51, 9.49, 18.475], [2.765, 3.57, 14.904], [1.306, 5.952, 17.062], [4.078, 1.991, 23.704], [2.496, 2.365, 16.524], [0.126, 0.238, 23.321], [4.132, 0.242, 21.74], [9.327, 1.99, 23.695], [2.715, 1.991, 22.225], [7.962, 5.488, 22.212], [9.325, 5.494, 23.691], [6.522, 8.984, 23.74], [3.349, 2.044, 20.062], [1.269, 1.989, 23.748], [5.377, 0.235, 23.325], [4.129, 3.738, 21.741], [0.533, 0.773, 18.947], [8.26, 0.012, 17.917], [6.848, 3.736, 21.933], [3.854, 7.229, 19.528], [5.376, 7.236, 23.318], [5.086, 6.111, 14.373], [5.376, 3.737, 23.326], [7.964, 1.988, 22.218], [5.824, 0.644, 18.448], [6.159, 3.391, 18.98], [1.599, 3.739, 21.935], [1.179, 3.938, 17.27], [5.188, 8.777, 19.189], [9.376, 7.238, 21.729], [6.848, 0.237, 21.931], [0.059, 6.14, 18.739], [2.432, 7.555, 18.172], [7.438, 0.454, 14.699], [0.124, 3.739, 23.324], [6.624, 9.086, 17.823], [2.712, 5.49, 22.218], [1.268, 5.491, 23.742], [9.38, 0.242, 21.733], [2.434, 6.768, 15.65], [4.126, 7.236, 21.734], [6.521, 1.985, 23.744], [4.196, 0.233, 19.528], [8.468, 3.715, 17.851], [2.9, 5.395, 20.071], [9.34, 0.062, 19.646], [3.043, 0.192, 17.904], [0.021, 8.817, 19.635], [0.616, 9.307, 16.65], [7.432, 2.024, 15.967], [0.124, 7.238, 23.316], [7.997, 8.984, 20.109], [1.595, 7.239, 21.924], [4.079, 8.986, 23.691], [7.962, 8.987, 22.21], [7.066, 5.144, 18.377], [5.239, 5.782, 19.104], [6.846, 7.238, 21.923], [1.27, 8.985, 23.74], [9.208, 7.262, 19.6], [9.328, 8.989, 23.686], [4.077, 5.491, 23.696], [3.629, 1.196, 15.397], [3.53, 9.11, 15.468], [6.139, 1.688, 13.388], [5.837, 3.895, 11.8], [2.88, 5.575, 14.01], [9.203, 7.858, 15.888], [2.19, 1.563, 13.384], [5.264, 3.28, 15.317], [7.929, 7.403, 17.94], [6.45, 7.582, 12.767], [9.745, 3.612, 15.642], [6.455, 9.85, 15.883], [9.295, 10.27, 15.082], [3.872, 3.379, 17.604], [1.382, 10.001, 14.249], [5.447, 7.667, 16.686], [10.381, 3.695, 19.441]]}, "structure_after_r2SCAN": {"cell_angstrom": [10.5, 10.5, 29.0], "elements": "O O Si O O O O Si Si O O Si O O O Si O O Si Si Si O O Si O O O Si O O Si Si O O O O O Si Si O O O Si Si O O Si O O Si O O O O O O O O O Si O Si Si O O O O Si Si O O Si Hf O O O Hf Hf O O O Hf O Hf O Hf Hf O O Hf Hf O O O O Hf O O O O Hf Hf O Hf Hf O O O O O O O O O Hf Hf Hf Hf O O O O O Hf O O Hf O O O O Hf O O O Hf Hf O O O Hf O O O Sr O O Ca Ca Sr Sr O Sr Sr O O O O O Sr", "tags": "1000101110101100011011011111001100111011010100010001010111100101000010001122121211112122222221222112121221121122111212221221111111121222112212211111111111111111", "positions_angstrom": [[9.822, 2.843, 10.467], [0.514, 7.755, 8.05], [7.578, 5.099, 6.089], [5.448, 2.96, 7.443], [9.964, 0.193, 11.202], [6.96, 9.418, 5.872], [1.293, 6.613, 11.76], [9.666, 3.542, 11.974], [2.636, 0.548, 9.487], [1.35, 4.02, 5.504], [10.438, 5.987, 15.616], [0.034, 3.964, 6.489], [1.289, 1.397, 9.691], [4.553, 9.044, 12.738], [3.249, 5.728, 5.735], [6.077, 6.374, 8.342], [7.47, 6.648, 5.515], [9.948, 6.29, 9.83], [10.206, 1.324, 10.046], [3.808, 7.034, 6.499], [6.725, 2.44, 11.989], [6.705, 1.494, 10.628], [5.039, 7.69, 5.67], [8.834, 9.547, 11.521], [3.785, 5.64, 11.411], [7.838, 9.831, 12.724], [9.429, 7.985, 11.735], [5.074, 4.848, 10.737], [6.71, 7.757, 7.776], [0.316, 5.029, 7.68], [6.64, 0.05, 9.819], [4.102, 9.344, 11.268], [4.504, 6.445, 7.873], [2.979, 3.756, 7.576], [8.192, 2.989, 12.397], [3.099, 0.129, 10.996], [0.303, 3.116, 12.962], [4.164, 3.02, 8.4], [10.16, 6.554, 11.418], [0.836, 1.481, 15.597], [4.05, 3.232, 5.252], [2.045, 6.072, 9.357], [5.555, 2.891, 5.837], [0.514, 10.431, 15.167], [9.461, 0.794, 8.683], [3.743, 1.508, 8.808], [9.966, 0.881, 7.153], [7.888, 9.552, 10.174], [0.534, 10.145, 6.841], [2.902, 4.169, 5.984], [2.411, 9.718, 8.58], [6.003, 5.994, 9.96], [6.595, 4.036, 5.324], [9.493, 5.215, 12.031], [0.008, 2.388, 6.877], [7.513, 7.258, 14.637], [6.691, 5.222, 16.167], [5.338, 9.664, 10.23], [3.299, 8.056, 10.619], [0.559, 6.25, 8.691], [9.084, 4.483, 5.923], [6.23, 6.604, 15.411], [1.488, 8.949, 7.494], [4.406, 3.862, 9.703], [8.576, 0.774, 6.343], [6.12, 1.372, 5.662], [6.996, 5.216, 7.624], [7.029, 0.372, 6.598], [2.607, 6.632, 10.766], [2.605, 8.134, 6.608], [6.599, 0.377, 8.222], [6.583, 7.89, 6.151], [4.37, 3.902, 19.226], [3.006, 9.178, 19.843], [6.683, 5.523, 23.457], [1.764, 0.275, 21.651], [7.54, 1.982, 17.883], [2.875, 9.022, 21.933], [8.513, 1.876, 19.692], [9.541, 3.773, 21.452], [8.294, 5.614, 19.804], [1.669, 9.518, 18.202], [2.9, 3.582, 14.701], [1.474, 5.975, 16.812], [4.241, 2.025, 23.421], [2.635, 2.338, 16.338], [0.289, 0.272, 23.038], [4.294, 0.276, 21.457], [9.49, 2.025, 23.412], [2.878, 2.025, 21.942], [8.125, 5.522, 21.929], [9.488, 5.528, 23.408], [6.685, 9.018, 23.457], [3.486, 2.079, 19.786], [1.432, 2.023, 23.465], [5.54, 0.269, 23.042], [4.292, 3.772, 21.458], [0.698, 0.816, 18.644], [8.432, 0.063, 17.647], [7.011, 3.77, 21.65], [4.011, 7.25, 19.255], [5.538, 7.27, 23.035], [5.243, 6.134, 14.173], [5.539, 3.771, 23.043], [8.127, 2.022, 21.935], [6.003, 0.67, 18.27], [6.315, 3.427, 18.723], [1.762, 3.773, 21.652], [1.344, 3.954, 17.022], [5.333, 8.809, 18.969], [9.539, 7.272, 21.446], [7.011, 0.271, 21.648], [0.231, 6.187, 18.46], [2.591, 7.592, 17.898], [7.533, 0.468, 14.576], [0.286, 3.773, 23.04], [6.81, 9.102, 17.67], [2.875, 5.524, 21.935], [1.431, 5.525, 23.459], [9.543, 0.276, 21.45], [2.594, 6.827, 15.418], [4.289, 7.27, 21.451], [6.684, 2.019, 23.461], [4.342, 0.268, 19.278], [8.641, 3.748, 17.624], [3.045, 5.422, 19.772], [9.514, 0.104, 19.368], [3.195, 0.239, 17.631], [0.183, 8.861, 19.365], [0.761, 9.327, 16.38], [7.564, 2.078, 15.753], [0.286, 7.272, 23.032], [8.135, 9.02, 19.786], [1.758, 7.273, 21.64], [4.242, 9.02, 23.407], [8.125, 9.021, 21.927], [7.24, 5.171, 18.134], [5.4, 5.808, 18.84], [7.009, 7.272, 21.64], [1.433, 9.019, 23.457], [9.383, 7.3, 19.329], [9.49, 9.023, 23.403], [4.24, 5.525, 23.413], [3.759, 1.22, 15.165], [3.695, 9.13, 15.294], [6.201, 1.672, 13.277], [5.878, 3.89, 11.75], [3.029, 5.58, 13.85], [9.367, 7.87, 15.658], [2.321, 1.617, 13.234], [5.388, 3.325, 15.146], [8.118, 7.414, 17.67], [6.53, 7.598, 12.604], [9.87, 3.63, 15.455], [6.528, 9.882, 15.734], [9.41, 10.288, 14.841], [4.027, 3.388, 17.357], [1.478, 10.019, 13.959], [5.621, 7.655, 16.502], [10.57, 3.726, 19.205]]}, "run_times": ["melt and quench of 2 cells with the learned potential PET-MAD, 64 runs (160 atoms): 2,532 to 5,174 s each on 4 vCPUs (AMD EPYC, Intel Xeon).", "r²SCAN relaxation, 127 runs (160 atoms): 103 to 1,049 s each on 16 vCPUs (AMD EPYC, Intel Xeon).", "HSE06 single point, 4 runs (160 atoms): 415 to 643 s each on 16 vCPUs (AMD EPYC)."]}